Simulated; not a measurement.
{"subject": "Diffusion of one Os adatom on Ru(0001), with a full layer of H in fcc hollows", "series": ["Adatoms on Ru(0001), with a full layer of H in fcc hollows, in which the adatom changes"], "substrate": "The cell has Ru₆₄H₁₆ and one adatom, in 10.79 × 10.79 Å at 120°, and is 22.9 Å high. The slab was cut from the bulk crystal, with 4 atomic layers. The lowest 2 are held at the bulk's places. Its lattice constants are r²SCAN+rVV10's. The clean slab was relaxed in each semilocal method, also from one random shake, which found nothing lower by over 0.02 eV.", "method": {"r²SCAN+rVV10": "Plane-wave PAW in the DFT code, with a cutoff of 570 eV (the middle of a smooth one), 3 × 3 k-points centred on Γ, Gaussian smearing of 0.15 eV extrapolated to zero, and a dipole correction. Spin is collinear, with a free moment. Each site and saddle is converged to 0.03 eV/Å on DFT's own forces, and each saddle's DFT curvature along its path is negative or nearly zero, unless a doubt says otherwise. Forces had an SCF tolerance of 1e-6 eV an atom, which is looser than the default. Each energy had the default, and the program's search for lower electronic states.", "rev-vdW-DF2": "Converged in the same way in the same cell, with a cutoff of 510 eV. r²SCAN+rVV10's points didn't give its barriers, so it had a search of its own, from those paths.", "RPBE": "Converged in the same way in the same cell, with a cutoff of 510 eV. r²SCAN+rVV10's points didn't give its barriers, so it had a search of its own, from those paths.", "search": "The learned potential PET-MAD-S v1.6.0 and then PET-OMAD-S v1.0.0, corrected to this case's 41 r²SCAN+rVV10 points, proposed the structures. From 6 unlike places it found 8 sites and traced 18 paths between sites. Exchange with the surface's atoms isn't covered. Every energy here is DFT's, but which sites a saddle joins, and the stability of each point in other directions, rest on that corrected potential. Two uncorrected potentials also relaxed starts on and between the surface's caps, and gave no new low site.", "left_out": "The energies have no zero-point or thermal part, and no spin–orbit coupling. The cell is neutral, and the surface has no defects but those named."}, "known_errors": ["Against 87 measured barriers on flat faces, mostly of metals, r²SCAN+rVV10's median error is 26% (0.08 eV), more often too high than too low, which misses our mark of 20%. Between cases that share an adatom or a substrate and differ by over 0.1 eV, it has the right order in 169 of 186 pairs, with a mean error of 47% of the mean difference. The measurements have errors too, and those of different laboratories sometimes differ severalfold. Only 9 of them aren't on metals (Ge(001), Si(001), TiO2(110), graphene), and there the median error is 31% (0.09 eV), or 26% in PBEsol.", "Against 26 measured adsorption energies of metal atoms, nearly all on metals, r²SCAN+rVV10's median error is 26% (0.53 eV; always guessing the measured median gives 15%), and it binds too strongly in 21. That misses our mark of 10%.", "A harder search from other starts, begun on another potential, was made for 19 random cases of this sort (4 slower ones, on the less symmetric faces above all, had not ended, and may do worse). It changed 1 of 18 barriers by over 0.03 eV (+0.12 eV), and 3 more had a value in only one of the searches. Rearranged structures are only met by chance, and it met one over 0.1 eV below the usual search's lowest in 4 of those cases. In one its lowest site was 0.1 eV (3%) lower.", "Thicker or wider slabs of this sort weren't tried with an adatom."], "meanings": "An adsorption energy is from the clean slab and the free atom, and is negative where the atom binds. A barrier for hopping is the highest saddle on the lowest route that was found from the adatom's lowest site to a copy of it, less that site's energy. A structure counts as rearranged, and not as a site, if an atom of the slab has left its place, or if the adatom lies over 2 Å below where it would touch the slab from above (by covalent radii). Hydrogen isn't counted in that height, and at a site the hydrogens may have turned, and one may have left its atom, by up to 4.2 Å.", "doubts": ["Some of these results are doubtful; see the notes after them."], "energies_eV": {"adsorption energy": {"r²SCAN+rVV10": -4.697, "rev-vdW-DF2": -5.067, "RPBE": -4.082}, "adsorption energy in the rearranged structure": {"r²SCAN+rVV10": -5.72}}, "not_found": ["r²SCAN+rVV10 has no barrier for hopping in the easiest direction, as it didn't converge on a saddle at the top of the path.", "The barrier for hopping in the easiest direction isn't given in rev-vdW-DF2, as rev-vdW-DF2's lowest route runs below the site from which it starts, by 0.31 eV on the corrected potential, so the atom may be trapped on the way. That route's top lies 0.94 eV above the site.", "The barrier for hopping in the easiest direction isn't given in RPBE, as RPBE's lowest route runs below the site from which it starts, by 0.21 eV on the corrected potential, so the atom may be trapped on the way. That route's top lies 0.94 eV above the site."], "agreement_between_methods": ["The adsorption energy spans 0.985 eV among these 3 methods, or 21% of their mean size.", "They agree on the sign of each energy that more than one of them gives."], "sites_and_saddles_in_r²SCAN+rVV10": {"lowest site": {"nearest_neighbours_A": "1 H at 1.67, 3 Ru at 2.33", "height_over_the_clean_slab's_outermost_atom_A": 0.65, "most_displaced_atom_of_the_slab": "H, by 2.32 Å, with its neighbours 1 Os at 1.67 Å", "adatom's_Bader_charge_e": 0.25, "adatom's_Hirshfeld_moment_muB": 0.0, "change_in_the_work_function_eV": 0.14, "atoms_around_the_adatom_A": "Os 0.00 0.00 0.00; H 0.00 0.00 1.67; Ru 1.48 0.85 -1.59; Ru -1.48 0.85 -1.59; Ru 0.00 -1.71 -1.59; H 2.82 -0.03 -0.59; H 1.39 2.46 -0.59; H 1.43 -2.43 -0.59; H -1.44 -2.43 -0.59; H -1.39 2.46 -0.59; H -2.82 -0.03 -0.59; Ru 0.00 3.14 -1.67; Ru 2.72 -1.57 -1.67; Ru -2.72 -1.57 -1.67; Ru 0.00 1.54 -3.76; Ru 1.33 -0.77 -3.76; Ru -1.34 -0.77 -3.76"}, "other site 1": {"energy_over_the_lowest_site_eV": 0.261, "nearest_neighbours_A": "1 H at 1.66, 1 H at 1.90, 1 Ru at 2.29, 1 Ru at 2.37, 1 Ru at 2.56", "height_over_the_clean_slab's_outermost_atom_A": 0.76, "most_displaced_atom_of_the_slab": "H, by 2.35 Å, with its neighbours 1 Os at 1.66 Å", "adatom's_Bader_charge_e": 0.2, "adatom's_Hirshfeld_moment_muB": 0.0, "change_in_the_work_function_eV": -0.01, "atoms_around_the_adatom_A": "Os 0.00 0.00 0.00; H 0.39 0.71 1.45; H -0.29 -1.77 -0.62; Ru -0.16 1.51 -1.71; Ru 1.28 -0.99 -1.74; Ru -1.60 -1.00 -1.72; H -1.52 0.60 -2.66; H -0.18 3.06 -0.68; H 2.60 -1.75 -0.70; Ru 2.52 1.40 -1.81; H -2.94 -1.73 -0.69; Ru -2.94 1.43 -1.79; Ru -0.19 -3.30 -1.80; Ru -0.16 -0.17 -3.91; H 2.50 2.97 -0.76; H 3.86 0.61 -0.76; H -2.87 2.97 -0.74"}, "rearranged structure": {"energy_over_the_lowest_site_eV": -1.023, "nearest_neighbours_A": "2 H at 1.63, 1 H at 1.69, 1 H at 1.71, 1 Ru at 2.27, 1 Ru at 2.63", "height_over_the_clean_slab's_outermost_atom_A": 0.88, "most_displaced_atom_of_the_slab": "H, by 2.76 Å, with its neighbours 1 Os at 1.63 Å", "adatom's_Bader_charge_e": 0.42, "adatom's_Hirshfeld_moment_muB": 0.0, "change_in_the_work_function_eV": 0.13, "atoms_around_the_adatom_A": "Os 0.00 0.00 0.00; H -0.64 0.94 1.17; H -0.64 -0.83 1.25; H 0.57 -1.60 0.00; H 0.63 1.59 -0.10; Ru -1.14 -0.17 -1.95; Ru 1.76 -0.15 -1.95; Ru 0.34 2.17 -1.90; Ru 0.34 -2.42 -1.83; H 3.04 -0.93 -0.85; H -1.01 -3.25 -0.90; Ru -2.37 2.19 -1.94; H 1.68 -3.27 -0.88; H 0.31 3.72 -0.88; Ru -2.39 -2.47 -1.94; H -3.71 1.40 -0.88; Ru 0.32 0.64 -4.04; Ru -3.70 -0.14 -1.94"}}, "in_the_other_searches": {"rev-vdW-DF2": {"lowest site": {"nearest_neighbours_A": "1 H at 1.68, 1 Ru at 2.36, 2 Ru at 2.37", "size_of_the_adatom's_moment_muB": 0.0}, "saddle of the easiest hop": {"nearest_neighbours_A": "1 H at 1.67, 1 Ru at 2.32, 1 Ru at 2.39, 1 Ru at 2.43", "size_of_the_adatom's_moment_muB": 0.0}}, "RPBE": {"lowest site": {"nearest_neighbours_A": "1 H at 1.68, 3 Ru at 2.39", "size_of_the_adatom's_moment_muB": 0.0}, "saddle of the easiest hop": {"nearest_neighbours_A": "1 H at 1.68, 1 Ru at 2.34, 1 Ru at 2.42, 1 Ru at 2.44", "size_of_the_adatom's_moment_muB": 0.0}}}, "clean_surface": {"work_function_eV": {"r²SCAN+rVV10": 5.06, "rev-vdW-DF2": 5.17, "RPBE": 4.83}, "top_layer's_d_band_centre_from_the_Fermi_level_eV": {"r²SCAN+rVV10": {"Ru": -1.83}}}, "free_atom": {"moment_muB": {"r²SCAN+rVV10": 4.0, "rev-vdW-DF2": 4.0, "RPBE": 4.0}}, "notes_on_the_results": {"doubts": ["RPBE converged on a lower minimum than the one given, which the search's last paths don't include, so it may have missed a lower site.", "The search met a structure in which the atom has gone beneath the surface, or displaced or reacted with its atoms, and which is 1.02 eV lower in r²SCAN+rVV10, 0.99 eV lower in rev-vdW-DF2 and 1.18 eV lower in RPBE. So any barriers are those of a metastable adatom, and the barrier to that structure, which wasn't calculated, may be lower.", "In r²SCAN+rVV10, rev-vdW-DF2 and RPBE a path between sites that is lower than the hop leads down into a rearranged structure, on the corrected potential. It wasn't counted as a hop, so the atom may well sink or react before it hops, and no rates are given.", "At the lowest site one Ru–H bond has gone from 1.87 to 3.68 Å, with that H 1.67 Å from the adatom. So the adsorption energy includes a partial or whole reaction with the surface, and a hop may break and remake such bonds."]}, "run_times": ["r²SCAN+rVV10 relaxation of a clean slab (80 atoms): 441 s on 16 vCPUs (AMD EPYC).", "search for sites and paths on the learned potential PET-MAD-S v1.6.0 (81 atoms): 3,226 s on 8 vCPUs (AMD EPYC).", "r²SCAN+rVV10 single points that steer the search in the DFT code, 12 runs (81 atoms): 16 to 37 s each on one H100.", "search for sites and paths on the learned potential PET-OMAD-S v1.0.0, corrected to the DFT points so far, 5 runs (81 atoms): 908 to 1,850 s each on 16 vCPUs (AMD EPYC, Intel Xeon).", "r²SCAN+rVV10 points that settle a minimum, and its search for lower states, in the DFT code, 3 runs (81 atoms): 79 to 95 s each on one H100.", "r²SCAN+rVV10 points that settle a saddle, and its search for lower states, in the DFT code, 2 runs (81 atoms): 64 to 82 s each on one H100.", "search for sites between the caps, on the learned potential PET-MAD-S v1.6.0 (81 atoms): 79 s on 16 vCPUs (Intel Xeon).", "search for sites between the caps, on the learned potential PET-OMat-S v1.0.0 (81 atoms): 38 s on 16 vCPUs (Intel Xeon).", "search for sites and paths on the learned potential PET-OMAD-S v1.0.0, corrected to the DFT points so far, 9 runs (81 atoms): 325 to 8,479 s each on 8 vCPUs (AMD EPYC, Intel Xeon).", "r²SCAN+rVV10 single point of a clean slab, with the search for lower states, in the DFT code (80 atoms): 580 s on 16 vCPUs (AMD EPYC).", "r²SCAN+rVV10 states of a free atom in the DFT code (1 atoms): 363 s on 8 vCPUs (AMD EPYC).", "rev-vdW-DF2 relaxation of a clean slab, 2 runs (80 atoms): 35 to 281 s each on 16 vCPUs (AMD EPYC).", "rev-vdW-DF2 single point of a clean slab, with the search for lower states, in the DFT code (80 atoms): 289 s on 16 vCPUs (AMD EPYC).", "rev-vdW-DF2 states of a free atom in the DFT code (1 atoms): 53 s on 8 vCPUs (AMD EPYC).", "rev-vdW-DF2 points that settle a minimum, and its search for lower states, in the DFT code, 4 runs (81 atoms): 31 to 60 s each on one H100.", "rev-vdW-DF2 single points that steer the search in the DFT code, 8 runs (81 atoms): 10 to 21 s each on one H100.", "rev-vdW-DF2 points that settle a saddle, and its search for lower states, in the DFT code, 4 runs (81 atoms): 28 to 71 s each on one H100.", "RPBE relaxation of a clean slab, 2 runs (80 atoms): 30 to 266 s each on 16 vCPUs (AMD EPYC).", "RPBE single point of a clean slab, with the search for lower states, in the DFT code (80 atoms): 233 s on 16 vCPUs (AMD EPYC).", "RPBE states of a free atom in the DFT code (1 atoms): 70 s on 8 vCPUs (AMD EPYC).", "RPBE points that settle a minimum, and its search for lower states, in the DFT code, 4 runs (81 atoms): 35 to 61 s each on one H100.", "RPBE single points that steer the search in the DFT code, 9 runs (81 atoms): 10 to 29 s each on one H100.", "RPBE points that settle a saddle, and its search for lower states, in the DFT code (81 atoms): 33 s on one H100."]}